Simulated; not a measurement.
{"material": "amorphous AlN on GaSb", "family": "amorphous insulators on silicon, germanium and other cubic channels", "design": {"channel": "GaSb", "host": "Al", "guest": null, "share": 0.1, "nitrogen": 1}, "what": "one periodic stack of amorphous AlN and GaSb(001), with two interfaces", "formula": "Al110Ga48N118Sb40", "method": "A stack is periodic, with two abrupt interfaces on GaSb(001), and has no native oxide, interlayer, hydrogen or fixed charge. Both of the channel's faces end in Ga. The insulator has just enough extra anions to take the electrons of the faces' cut bonds. The insulator was melted and quenched between the faces by the learned potential PET-MAD, with every mass set to 25 u, under restraints that keep the channel whole, its back bonds free of anions, the anions apart and the film unpolarised. Then r²SCAN relaxed it for up to about eight steps at one k-point, with the channel's inner planes held, and lined up the two sides by the potentials at their atoms. The insulator's edges are medians over 6 cells of the glass alone, which PET-MAD quenched and r²SCAN relaxed. They are from PBE0 with 1/ε∞ of exact exchange, in one snapshot of PET-MAD's zero-point and 300 K vibrations. The channel's edges are HSE06's at r²SCAN's lattice, with the valence edge raised as spin–orbit coupling raises r²SCAN's. The code is our DFT code, but for the channel's lattice and spin–orbit shift and the glass's ε∞, which are VASP's.", "check_against_measurements": {"summary": "This method failed its check, against internal photoemission from one group on 12 channels and photoemission from seven groups on silicon. Between channels, a change in the insulator's conduction edge over the channel's valence edge was 0.68 eV off (root mean square), where 0.5 was allowed and predicting no change gives 0.70. A change of insulator was 0.69 eV off for electrons, against 0.64, and 0.87 for holes, against 0.92. Without silica, both were about twice as far off as predicting no change. Against internal photoemission, the conduction edges of insulators other than silica lay 0.5 eV too low on silicon, on average, and 0.5 eV too high on germanium. Barriers for holes were 0.7 eV too high on average, and Al₂O₃'s and HfO₂'s on silicon 0.9 to 2.3 eV too high. Nine of the alloy channels weren't compared, SiGe among them. The channel's gap, which the barrier for electrons subtracts, is unchecked, as are the density, the permittivity and the bonds.", "properties": {}}, "caveats": ["The potential feels no long-range field, and it sets where the ions near the interface end up, and so the interface's dipole. Melting eight pairs again in r²SCAN moved their mean barriers by up to 0.7 eV, and the standard errors leave that out.", "A stack has a gap if r²SCAN gives it over 0.3 eV at its one k-point. The others are averaged in, and the mean is unsound if they are the majority.", "By our own rule, a cell is partly crystallised if its cations' strongest Bragg peak is over half a perfect crystal's. Glassy ones have 0.15 to 0.4 of it, and some lie between.", "The hybrid's gaps of these glasses can miss those of real films by about 2 eV either way. Silica's is 9.9 eV against a measured 8.9 (Afanas'ev and Stesmans, 2000)."], "this_stack": {"electron_barrier_ev": 1.651, "hole_barrier_ev": 1.471, "r2scan_gap_at_one_k_point_ev": 0.104}, "mean_of_all_stacks": {"electron_barrier_ev": 1.417, "hole_barrier_ev": 1.705, "percent_with_a_gap": 50.0}, "partly_crystallised": false, "strongest_bragg_peak_of_the_cations": 0.173, "mean_atom_of_the_channel_faces": {"bonds_to_insulator_anions": 1.562, "bonds_to_insulator_cations": 0.5, "bonds_along_the_face": 0.125, "share_with_under_four_bonds": 0.375}, "largest_force_left_ev_angstrom": 0.196, "quench_ps": 13.8, "structure_from_learned_potential": {"lattice_angstrom": [[12.272, 0.0, 0.0], [0.0, 12.272, 0.0], [0.0, 0.0, 36.415]], "sites_fractional": [["Ga", 0.0683, 0.0379, 0.4227], ["Ga", 0.189, 0.2005, 0.4077], ["Ga", 0.0313, 0.5752, 0.414], ["Ga", 0.2463, 0.7654, 0.428], ["Ga", 0.501, 0.012, 0.4128], ["Ga", 0.734, 0.2165, 0.4261], ["Ga", 0.5943, 0.5294, 0.4269], ["Ga", 0.7268, 0.7652, 0.4237], ["Sb", 0.1248, 0.3916, 0.3815], ["Sb", 0.3786, 0.1455, 0.376], ["Sb", 0.1437, 0.8865, 0.3771], ["Sb", 0.3984, 0.6324, 0.3892], ["Sb", 0.6512, 0.3768, 0.379], ["Sb", 0.8878, 0.1218, 0.3853], ["Sb", 0.624, 0.882, 0.3743], ["Sb", 0.8762, 0.6607, 0.375], ["Ga", 0.9996, 0.2564, 0.3399], ["Ga", 0.2609, 0.0092, 0.3351], ["Ga", 0.0141, 0.7662, 0.335], ["Ga", 0.2669, 0.5111, 0.3422], ["Ga", 0.5133, 0.2664, 0.3362], ["Ga", 0.7611, 0.0087, 0.3377], ["Ga", 0.4949, 0.7455, 0.3376], ["Ga", 0.7637, 0.5107, 0.3369], ["Sb", 0.125, 0.125, 0.2949], ["Sb", 0.375, 0.375, 0.2949], ["Sb", 0.125, 0.625, 0.2949], ["Sb", 0.375, 0.875, 0.2949], ["Sb", 0.625, 0.125, 0.2949], ["Sb", 0.875, 0.375, 0.2949], ["Sb", 0.625, 0.625, 0.2949], ["Sb", 0.875, 0.875, 0.2949], ["Ga", 0.0, 0.0, 0.2528], ["Ga", 0.25, 0.25, 0.2528], ["Ga", 0.0, 0.5, 0.2528], ["Ga", 0.25, 0.75, 0.2528], ["Ga", 0.5, 0.0, 0.2528], ["Ga", 0.75, 0.25, 0.2528], ["Ga", 0.5, 0.5, 0.2528], ["Ga", 0.75, 0.75, 0.2528], ["Sb", 0.125, 0.375, 0.2106], ["Sb", 0.375, 0.125, 0.2106], ["Sb", 0.125, 0.875, 0.2106], ["Sb", 0.375, 0.625, 0.2106], ["Sb", 0.625, 0.375, 0.2106], ["Sb", 0.875, 0.125, 0.2106], ["Sb", 0.625, 0.875, 0.2106], ["Sb", 0.875, 0.625, 0.2106], ["Ga", 0.0, 0.25, 0.1685], ["Ga", 0.25, 0.0, 0.1685], ["Ga", 0.0, 0.75, 0.1685], ["Ga", 0.25, 0.5, 0.1685], ["Ga", 0.5, 0.25, 0.1685], ["Ga", 0.75, 0.0, 0.1685], ["Ga", 0.5, 0.75, 0.1685], ["Ga", 0.75, 0.5, 0.1685], ["Sb", 0.125, 0.125, 0.1264], ["Sb", 0.375, 0.375, 0.1264], ["Sb", 0.125, 0.625, 0.1264], ["Sb", 0.375, 0.875, 0.1264], ["Sb", 0.625, 0.125, 0.1264], ["Sb", 0.875, 0.375, 0.1264], ["Sb", 0.625, 0.625, 0.1264], ["Sb", 0.875, 0.875, 0.1264], ["Ga", 0.0009, 0.998, 0.0832], ["Ga", 0.25, 0.2511, 0.0846], ["Ga", 0.9915, 0.5054, 0.0838], ["Ga", 0.2563, 0.7483, 0.0798], ["Ga", 0.4915, 0.0014, 0.082], ["Ga", 0.7501, 0.2527, 0.0855], ["Ga", 0.4965, 0.5005, 0.0806], ["Ga", 0.7511, 0.747, 0.0845], ["Sb", 0.1082, 0.3646, 0.0467], ["Sb", 0.3612, 0.129, 0.0363], ["Sb", 0.1229, 0.8774, 0.0359], ["Sb", 0.3743, 0.621, 0.032], ["Sb", 0.6242, 0.3639, 0.0406], ["Sb", 0.8697, 0.1247, 0.0435], ["Sb", 0.6104, 0.8548, 0.0437], ["Sb", 0.8741, 0.6352, 0.0364], ["Ga", 0.9892, 0.2425, 0.9977], ["Ga", 0.1817, 0.0594, 0.9979], ["Ga", 0.0279, 0.7336, 0.9883], ["Ga", 0.2044, 0.5022, 0.0031], ["Ga", 0.4928, 0.2492, 0.9938], ["Ga", 0.74, 0.9876, 0.0111], ["Ga", 0.5325, 0.7303, 0.9856], ["Ga", 0.7091, 0.531, 0.0044], ["N", 0.0881, 0.1354, 0.967], ["Al", 0.4853, 0.2288, 0.6102], ["Al", 0.4511, 0.4341, 0.8825], ["Al", 0.9647, 0.557, 0.6713], ["Al", 0.7078, 0.1079, 0.6352], ["Al", 0.5362, 0.9687, 0.7539], ["Al", 0.9513, 0.886, 0.7656], ["N", 0.2834, 0.9568, 0.8361], ["N", 0.58, 0.2852, 0.7891], ["N", 0.519, 0.5631, 0.8124], ["Al", 0.9661, 0.3983, 0.6141], ["Al", 0.6653, 0.8993, 0.9286], ["Al", 0.0596, 0.4673, 0.9503], ["Al", 0.2079, 0.4542, 0.6566], ["N", 0.0492, 0.8038, 0.7376], ["N", 0.425, 0.0986, 0.5923], ["Al", 0.1224, 0.2056, 0.717], ["N", 0.8117, 0.1421, 0.6708], ["Al", 0.1555, 0.7831, 0.7798], ["N", 0.9034, 0.9777, 0.892], ["N", 0.6685, 0.7946, 0.8303], ["N", 0.7979, 0.0406, 0.5944], ["Al", 0.5121, 0.2987, 0.9274], ["N", 0.0204, 0.2146, 0.8976], ["N", 0.7358, 0.6562, 0.5989], ["N", 0.1931, 0.7371, 0.6111], ["N", 0.5878, 0.6548, 0.5231], ["Al", 0.6413, 0.35, 0.4878], ["Al", 0.5733, 0.917, 0.4919], ["Al", 0.0588, 0.4296, 0.7346], ["Al", 0.32, 0.0386, 0.6254], ["N", 0.206, 0.4868, 0.7064], ["N", 0.1904, 0.3884, 0.9553], ["N", 0.3773, 0.115, 0.5125], ["N", 0.7822, 0.4057, 0.4921], ["Al", 0.1024, 0.2637, 0.939], ["N", 0.2031, 0.0884, 0.5977], ["Al", 0.7816, 0.0454, 0.7774], ["N", 0.9148, 0.2584, 0.8179], ["N", 0.6391, 0.2414, 0.6146], ["Al", 0.1958, 0.2598, 0.8035], ["N", 0.5643, 0.7388, 0.6613], ["N", 0.9152, 0.7081, 0.8647], ["Al", 0.4818, 0.6013, 0.6554], ["Al", 0.364, 0.7767, 0.7326], ["N", 0.2301, 0.3148, 0.6362], ["Al", 0.714, 0.5094, 0.6204], ["Al", 0.9095, 0.8304, 0.9061], ["Al", 0.0138, 0.0653, 0.9092], ["Al", 0.1313, 0.1996, 0.6256], ["Al", 0.6324, 0.9502, 0.8211], ["N", 0.2626, 0.7471, 0.6944], ["Al", 0.9201, 0.2091, 0.7693], ["N", 0.8126, 0.6394, 0.5162], ["Al", 0.2978, 0.0133, 0.8839], ["Al", 0.8242, 0.5386, 0.4758], ["Al", 0.5072, 0.7551, 0.5524], ["N", 0.975, 0.2421, 0.6175], ["N", 0.5777, 0.484, 0.6434], ["N", 0.8482, 0.0721, 0.4838], ["N", 0.189, 0.3056, 0.8524], ["Al", 0.2642, 0.5465, 0.5314], ["N", 0.1369, 0.6639, 0.4363], ["N", 0.6524, 0.2068, 0.4683], ["Al", 0.3261, 0.1404, 0.7421], ["Al", 0.9124, 0.9621, 0.5709], ["N", 0.3861, 0.9543, 0.9176], ["Al", 0.5044, 0.8838, 0.6683], ["N", 0.0367, 0.7856, 0.9356], ["N", 0.3047, 0.7851, 0.778], ["Al", 0.6137, 0.7352, 0.6138], ["Al", 0.7407, 0.1448, 0.5075], ["N", 0.1805, 0.0664, 0.7378], ["N", 0.9956, 0.6396, 0.5729], ["N", 0.5467, 0.7862, 0.9364], ["Al", 0.8866, 0.1685, 0.5804], ["Al", 0.335, 0.2624, 0.8644], ["Al", 0.7229, 0.2372, 0.8112], ["Al", 0.7098, 0.4615, 0.8802], ["Al", 0.5062, 0.5411, 0.5035], ["N", 0.0916, 0.1417, 0.6716], ["N", 0.458, 0.3879, 0.9701], ["Al", 0.4897, 0.062, 0.9073], ["Al", 0.0821, 0.0402, 0.7756], ["N", 0.4956, 0.01, 0.4618], ["Al", 0.516, 0.4847, 0.5937], ["Al", 0.8838, 0.6409, 0.6112], ["Al", 0.4334, 0.3046, 0.7915], ["N", 0.9873, 0.7007, 0.6466], ["Al", 0.6658, 0.3021, 0.5675], ["Al", 0.3018, 0.6003, 0.6959], ["Al", 0.9187, 0.737, 0.5351], ["N", 0.625, 0.5974, 0.967], ["Al", 0.7613, 0.7312, 0.8655], ["Al", 0.0607, 0.8254, 0.6285], ["Al", 0.0401, 0.2226, 0.8474], ["Al", 0.525, 0.1392, 0.5003], ["Al", 0.3667, 0.9839, 0.4883], ["N", 0.3338, 0.1903, 0.7918], ["N", 0.4272, 0.7461, 0.8592], ["N", 0.1432, 0.9914, 0.893], ["Al", 0.7074, 0.5901, 0.5517], ["Al", 0.8787, 0.3411, 0.5237], ["Al", 0.6952, 0.7021, 0.4912], ["N", 0.5616, 0.2756, 0.5273], ["Al", 0.128, 0.8945, 0.4923], ["Al", 0.7152, 0.78, 0.7793], ["N", 0.7655, 0.1903, 0.7587], ["Al", 0.097, 0.6175, 0.615], ["N", 0.5931, 0.86, 0.5837], ["N", 0.332, 0.5627, 0.6463], ["N", 0.388, 0.8978, 0.6319], ["N", 0.3771, 0.3195, 0.9066], ["Al", 0.7758, 0.2281, 0.7086], ["N", 0.9961, 0.2808, 0.7302], ["N", 0.4622, 0.2508, 0.6606], ["N", 0.6836, 0.934, 0.768], ["N", 0.0725, 0.0191, 0.4723], ["N", 0.6325, 0.0125, 0.8958], ["N", 0.1047, 0.5974, 0.9766], ["Al", 0.0671, 0.5131, 0.5542], ["Al", 0.4181, 0.814, 0.9083], ["Al", 0.2714, 0.8159, 0.6474], ["N", 0.1327, 0.5155, 0.5073], ["Al", 0.5146, 0.5817, 0.7603], ["N", 0.3973, 0.4382, 0.7665], ["N", 0.4277, 0.3584, 0.5875], ["Al", 0.0487, 0.4179, 0.4804], ["N", 0.0149, 0.4751, 0.8374], ["Al", 0.5991, 0.2278, 0.7437], ["Al", 0.2734, 0.3709, 0.5902], ["N", 0.2045, 0.9135, 0.5375], ["N", 0.0692, 0.4878, 0.6405], ["N", 0.4829, 0.8668, 0.7188], ["N", 0.8589, 0.4372, 0.8895], ["Al", 0.1479, 0.4483, 0.8666], ["N", 0.7104, 0.6231, 0.4461], ["Al", 0.7779, 0.0671, 0.8768], ["Al", 0.5635, 0.7309, 0.713], ["N", 0.6993, 0.842, 0.4716], ["N", 0.832, 0.8727, 0.5403], ["Al", 0.791, 0.9418, 0.4964], ["Al", 0.3741, 0.4991, 0.8135], ["N", 0.9733, 0.549, 0.7214], ["N", 0.9869, 0.3875, 0.5607], ["Al", 0.1237, 0.7965, 0.6975], ["Al", 0.5874, 0.4182, 0.8155], ["N", 0.8592, 0.498, 0.634], ["Al", 0.9569, 0.556, 0.8768], ["Al", 0.6833, 0.1163, 0.9366], ["N", 0.5532, 0.4543, 0.4678], ["Al", 0.975, 0.6697, 0.7513], ["N", 0.1116, 0.1249, 0.8158], ["N", 0.8705, 0.7633, 0.7793], ["N", 0.5747, 0.018, 0.6505], ["N", 0.2672, 0.8617, 0.4696], ["N", 0.4328, 0.3734, 0.8375], ["Al", 0.3121, 0.6344, 0.597], ["N", 0.731, 0.0803, 0.8264], ["N", 0.6668, 0.614, 0.8783], ["N", 0.6315, 0.6806, 0.7532], ["Al", 0.1234, 0.5263, 0.8057], ["N", 0.661, 0.4575, 0.5729], ["Al", 0.8871, 0.2974, 0.9142], ["Al", 0.3174, 0.2464, 0.6713], ["Al", 0.9721, 0.7449, 0.8194], ["Al", 0.4265, 0.342, 0.5366], ["Al", 0.5626, 0.6808, 0.8434], ["Al", 0.9496, 0.1738, 0.6626], ["N", 0.9679, 0.5319, 0.4605], ["N", 0.0323, 0.8878, 0.585], ["Al", 0.6594, 0.6836, 0.9247], ["Al", 0.8815, 0.3925, 0.8377], ["N", 0.3909, 0.4794, 0.5232], ["N", 0.2665, 0.2654, 0.7188], ["Al", 0.5029, 0.9709, 0.605], ["N", 0.9702, 0.3423, 0.9568], ["N", 0.4389, 0.6326, 0.7175], ["Al", 0.137, 0.9824, 0.8396], ["Al", 0.3753, 0.847, 0.8188], ["N", 0.717, 0.9941, 0.9637], ["N", 0.2328, 0.274, 0.553], ["N", 0.4544, 0.8562, 0.5171], ["N", 0.9328, 0.0382, 0.7644], ["Al", 0.9835, 0.1154, 0.4971], ["N", 0.2516, 0.5453, 0.8416], ["Al", 0.4808, 0.1106, 0.6809], ["N", 0.3205, 0.0879, 0.6734], ["N", 0.4845, 0.9603, 0.804], ["N", 0.6511, 0.0213, 0.521], ["N", 0.5422, 0.1683, 0.9472], ["Al", 0.7057, 0.9463, 0.564], ["Al", 0.1344, 0.6578, 0.9291], ["Al", 0.5244, 0.5031, 0.9445], ["N", 0.0035, 0.1008, 0.5503], ["Al", 0.3846, 0.0653, 0.8212], ["N", 0.2755, 0.6924, 0.5433], ["Al", 0.5876, 0.3357, 0.6612], ["N", 0.4916, 0.1113, 0.733], ["N", 0.3949, 0.5435, 0.9136], ["N", 0.7832, 0.1911, 0.9093], ["Al", 0.2737, 0.4026, 0.7412], ["N", 0.1561, 0.3986, 0.7759], ["Al", 0.1404, 0.7795, 0.558], ["Al", 0.3228, 0.6404, 0.8783], ["N", 0.3955, 0.1248, 0.8686], ["N", 0.2094, 0.5133, 0.5805], ["N", 0.0728, 0.6594, 0.7923], ["N", 0.0832, 0.5357, 0.9049], ["N", 0.7247, 0.3916, 0.8323], ["Al", 0.312, 0.8118, 0.5175], ["Al", 0.1815, 0.0292, 0.6869], ["N", 0.0663, 0.8887, 0.8058], ["Al", 0.1587, 0.8579, 0.9152], ["N", 0.7934, 0.2372, 0.5467], ["N", 0.6515, 0.3015, 0.7039], ["Al", 0.0767, 0.6383, 0.4815], ["Al", 0.3299, 0.4114, 0.9414], ["Al", 0.31, 0.1384, 0.5578], ["N", 0.05, 0.7644, 0.5093], ["N", 0.1433, 0.9019, 0.6624], ["N", 0.251, 0.7405, 0.9102], ["Al", 0.1209, 0.0029, 0.568], ["N", 0.011, 0.2782, 0.4966], ["N", 0.4788, 0.6459, 0.5933], ["N", 0.5874, 0.4141, 0.9062], ["N", 0.7643, 0.7896, 0.9147], ["Al", 0.0853, 0.27, 0.5428]]}, "structure_after_r2scan": {"lattice_angstrom": [[12.272, 0.0, 0.0], [0.0, 12.272, 0.0], [0.0, 0.0, 36.415]], "sites_fractional": [["Ga", 0.0689, 0.0324, 0.427], ["Ga", 0.1863, 0.1959, 0.4111], ["Ga", 0.0251, 0.5607, 0.4162], ["Ga", 0.2338, 0.7553, 0.4315], ["Ga", 0.4961, 0.0042, 0.4157], ["Ga", 0.766, 0.1405, 0.4468], ["Ga", 0.6074, 0.5028, 0.4309], ["Ga", 0.7218, 0.7488, 0.4263], ["Sb", 0.1239, 0.3871, 0.3826], ["Sb", 0.3763, 0.1413, 0.3784], ["Sb", 0.1386, 0.8824, 0.3785], ["Sb", 0.3883, 0.6264, 0.3874], ["Sb", 0.6548, 0.3703, 0.3772], ["Sb", 0.883, 0.1194, 0.3849], ["Sb", 0.6211, 0.8737, 0.3773], ["Sb", 0.8748, 0.655, 0.3773], ["Ga", 0.001, 0.2572, 0.3397], ["Ga", 0.2591, 0.006, 0.3363], ["Ga", 0.0096, 0.7613, 0.3361], ["Ga", 0.2611, 0.5067, 0.3412], ["Ga", 0.5103, 0.2628, 0.3372], ["Ga", 0.7552, 0.0029, 0.3388], ["Ga", 0.4918, 0.7429, 0.3377], ["Ga", 0.7603, 0.5104, 0.3371], ["Sb", 0.125, 0.125, 0.2949], ["Sb", 0.375, 0.375, 0.2949], ["Sb", 0.125, 0.625, 0.2949], ["Sb", 0.375, 0.875, 0.2949], ["Sb", 0.625, 0.125, 0.2949], ["Sb", 0.875, 0.375, 0.2949], ["Sb", 0.625, 0.625, 0.2949], ["Sb", 0.875, 0.875, 0.2949], ["Ga", 0.0, 0.0, 0.2528], ["Ga", 0.25, 0.25, 0.2528], ["Ga", 0.0, 0.5, 0.2528], ["Ga", 0.25, 0.75, 0.2528], ["Ga", 0.5, 0.0, 0.2528], ["Ga", 0.75, 0.25, 0.2528], ["Ga", 0.5, 0.5, 0.2528], ["Ga", 0.75, 0.75, 0.2528], ["Sb", 0.125, 0.375, 0.2106], ["Sb", 0.375, 0.125, 0.2106], ["Sb", 0.125, 0.875, 0.2106], ["Sb", 0.375, 0.625, 0.2106], ["Sb", 0.625, 0.375, 0.2106], ["Sb", 0.875, 0.125, 0.2106], ["Sb", 0.625, 0.875, 0.2106], ["Sb", 0.875, 0.625, 0.2106], ["Ga", 0.0, 0.25, 0.1685], ["Ga", 0.25, 0.0, 0.1685], ["Ga", 0.0, 0.75, 0.1685], ["Ga", 0.25, 0.5, 0.1685], ["Ga", 0.5, 0.25, 0.1685], ["Ga", 0.75, 0.0, 0.1685], ["Ga", 0.5, 0.75, 0.1685], ["Ga", 0.75, 0.5, 0.1685], ["Sb", 0.125, 0.125, 0.1264], ["Sb", 0.375, 0.375, 0.1264], ["Sb", 0.125, 0.625, 0.1264], ["Sb", 0.375, 0.875, 0.1264], ["Sb", 0.625, 0.125, 0.1264], ["Sb", 0.875, 0.375, 0.1264], ["Sb", 0.625, 0.625, 0.1264], ["Sb", 0.875, 0.875, 0.1264], ["Ga", 0.002, 0.9952, 0.0835], ["Ga", 0.2512, 0.2495, 0.0855], ["Ga", 0.9898, 0.5074, 0.0845], ["Ga", 0.2554, 0.7479, 0.0799], ["Ga", 0.494, 0.9983, 0.083], ["Ga", 0.7513, 0.2507, 0.0862], ["Ga", 0.4963, 0.4992, 0.0809], ["Ga", 0.7495, 0.7477, 0.0848], ["Sb", 0.1046, 0.3617, 0.0496], ["Sb", 0.3633, 0.1231, 0.0396], ["Sb", 0.1195, 0.8694, 0.0364], ["Sb", 0.3679, 0.6133, 0.0325], ["Sb", 0.6218, 0.357, 0.0417], ["Sb", 0.8663, 0.1187, 0.0449], ["Sb", 0.6025, 0.8459, 0.0445], ["Sb", 0.8687, 0.6317, 0.0368], ["Ga", 0.9912, 0.2365, 0.0021], ["Ga", 0.1865, 0.0527, 0.003], ["Ga", 0.0207, 0.7222, 0.9901], ["Ga", 0.1983, 0.4912, 0.0037], ["Ga", 0.4887, 0.2409, 0.9967], ["Ga", 0.7363, 0.9779, 0.0139], ["Ga", 0.5214, 0.7155, 0.9875], ["Ga", 0.7051, 0.5219, 0.0056], ["N", 0.0944, 0.1371, 0.9763], ["Al", 0.4742, 0.2106, 0.6135], ["Al", 0.4415, 0.4181, 0.8851], ["Al", 0.9536, 0.5379, 0.6749], ["Al", 0.6955, 0.0869, 0.6386], ["Al", 0.5241, 0.9507, 0.756], ["Al", 0.9413, 0.8687, 0.7684], ["N", 0.275, 0.94, 0.8392], ["N", 0.5689, 0.267, 0.7917], ["N", 0.5086, 0.5451, 0.8155], ["Al", 0.9573, 0.379, 0.6177], ["Al", 0.6557, 0.8848, 0.9316], ["Al", 0.0515, 0.4539, 0.9525], ["Al", 0.198, 0.4348, 0.6601], ["N", 0.0381, 0.7856, 0.7406], ["N", 0.414, 0.08, 0.5953], ["Al", 0.1119, 0.1873, 0.7199], ["N", 0.8002, 0.1197, 0.6748], ["Al", 0.1446, 0.7661, 0.782], ["N", 0.8874, 0.9593, 0.8922], ["N", 0.6577, 0.7785, 0.8328], ["N", 0.7868, 0.0176, 0.5986], ["Al", 0.5024, 0.283, 0.9298], ["N", 0.0118, 0.1957, 0.9013], ["N", 0.7248, 0.638, 0.6029], ["N", 0.1832, 0.717, 0.6146], ["N", 0.5794, 0.6355, 0.5253], ["Al", 0.6372, 0.328, 0.4903], ["Al", 0.5642, 0.8987, 0.4954], ["Al", 0.051, 0.4125, 0.7375], ["Al", 0.3078, 0.0198, 0.6278], ["N", 0.1938, 0.468, 0.71], ["N", 0.1835, 0.3786, 0.9587], ["N", 0.3657, 0.0947, 0.515], ["N", 0.779, 0.3843, 0.4957], ["Al", 0.0968, 0.2489, 0.9421], ["N", 0.1913, 0.0721, 0.5996], ["Al", 0.771, 0.028, 0.7798], ["N", 0.906, 0.2406, 0.8217], ["N", 0.6279, 0.223, 0.6186], ["Al", 0.1859, 0.243, 0.8062], ["N", 0.5515, 0.7182, 0.6649], ["N", 0.9053, 0.6921, 0.8678], ["Al", 0.4721, 0.5775, 0.6642], ["Al", 0.3521, 0.7583, 0.7352], ["N", 0.2186, 0.2958, 0.6391], ["Al", 0.7043, 0.4916, 0.6244], ["Al", 0.8987, 0.8132, 0.9077], ["Al", 0.9988, 0.0456, 0.9057], ["Al", 0.1192, 0.1805, 0.6287], ["Al", 0.6217, 0.9315, 0.8219], ["N", 0.2501, 0.7275, 0.6977], ["Al", 0.9111, 0.1925, 0.773], ["N", 0.8036, 0.6193, 0.5201], ["Al", 0.2871, 0.9985, 0.8863], ["Al", 0.8177, 0.5198, 0.4797], ["Al", 0.4968, 0.7344, 0.5544], ["N", 0.9637, 0.2218, 0.6206], ["N", 0.5685, 0.466, 0.648], ["N", 0.8322, 0.0626, 0.4874], ["N", 0.1779, 0.2888, 0.8556], ["Al", 0.2559, 0.5284, 0.5342], ["N", 0.1306, 0.649, 0.4396], ["N", 0.6437, 0.182, 0.474], ["Al", 0.3151, 0.1224, 0.7453], ["Al", 0.9032, 0.9404, 0.5743], ["N", 0.3723, 0.9396, 0.9212], ["Al", 0.4928, 0.8635, 0.6707], ["N", 0.0272, 0.7725, 0.9377], ["N", 0.294, 0.7669, 0.7808], ["Al", 0.5962, 0.7114, 0.6169], ["Al", 0.7202, 0.1257, 0.5174], ["N", 0.1709, 0.0484, 0.7409], ["N", 0.9859, 0.6214, 0.5767], ["N", 0.5362, 0.773, 0.9388], ["Al", 0.8768, 0.1449, 0.5844], ["Al", 0.3255, 0.2469, 0.8671], ["Al", 0.7105, 0.2195, 0.813], ["Al", 0.6996, 0.4451, 0.8826], ["Al", 0.4995, 0.5202, 0.5058], ["N", 0.0792, 0.1226, 0.6748], ["N", 0.4506, 0.3753, 0.9725], ["Al", 0.4777, 0.0469, 0.9106], ["Al", 0.0709, 0.0245, 0.7781], ["N", 0.4892, 0.9946, 0.4651], ["Al", 0.5066, 0.4691, 0.5984], ["Al", 0.8735, 0.6229, 0.6147], ["Al", 0.4226, 0.287, 0.7941], ["N", 0.9772, 0.6811, 0.6504], ["Al", 0.6539, 0.2869, 0.5719], ["Al", 0.2882, 0.5816, 0.699], ["Al", 0.9095, 0.7169, 0.5382], ["N", 0.6161, 0.5853, 0.9693], ["Al", 0.7511, 0.7153, 0.8676], ["Al", 0.0505, 0.8046, 0.6319], ["Al", 0.0328, 0.2083, 0.8504], ["Al", 0.5086, 0.1274, 0.5004], ["Al", 0.3591, 0.9639, 0.4908], ["N", 0.3235, 0.1732, 0.795], ["N", 0.4177, 0.7309, 0.8619], ["N", 0.1317, 0.9747, 0.8948], ["Al", 0.6969, 0.5722, 0.5554], ["Al", 0.8718, 0.3204, 0.5286], ["Al", 0.6884, 0.6841, 0.4943], ["N", 0.5501, 0.2575, 0.5307], ["Al", 0.1165, 0.8764, 0.4957], ["Al", 0.7051, 0.7625, 0.7817], ["N", 0.7563, 0.1736, 0.7622], ["Al", 0.0877, 0.598, 0.6188], ["N", 0.5799, 0.8381, 0.5872], ["N", 0.3228, 0.5426, 0.6502], ["N", 0.3758, 0.8794, 0.6348], ["N", 0.3671, 0.3038, 0.9096], ["Al", 0.7643, 0.208, 0.7119], ["N", 0.9886, 0.2639, 0.7346], ["N", 0.4507, 0.2317, 0.6637], ["N", 0.6724, 0.9165, 0.7702], ["N", 0.0573, 0.0005, 0.4758], ["N", 0.6208, 0.9998, 0.9001], ["N", 0.0958, 0.5861, 0.9788], ["Al", 0.0587, 0.4985, 0.5576], ["Al", 0.4069, 0.7999, 0.9105], ["Al", 0.2601, 0.7972, 0.6506], ["N", 0.1226, 0.495, 0.5106], ["Al", 0.5029, 0.563, 0.7634], ["N", 0.3882, 0.4211, 0.7693], ["N", 0.4202, 0.3433, 0.5913], ["Al", 0.0353, 0.4013, 0.4829], ["N", 0.0041, 0.4581, 0.8402], ["Al", 0.5865, 0.2083, 0.7463], ["Al", 0.2673, 0.3548, 0.5944], ["N", 0.1933, 0.8938, 0.541], ["N", 0.0596, 0.4692, 0.6443], ["N", 0.4709, 0.8477, 0.7215], ["N", 0.8486, 0.4204, 0.8924], ["Al", 0.1377, 0.433, 0.869], ["N", 0.7092, 0.6072, 0.4494], ["Al", 0.7629, 0.0505, 0.8785], ["Al", 0.553, 0.7141, 0.7163], ["N", 0.6913, 0.8248, 0.4746], ["N", 0.8231, 0.851, 0.5438], ["Al", 0.7768, 0.9241, 0.5014], ["Al", 0.3635, 0.4812, 0.8164], ["N", 0.9624, 0.5308, 0.7252], ["N", 0.9826, 0.3709, 0.5644], ["Al", 0.1108, 0.777, 0.7003], ["Al", 0.5764, 0.3997, 0.8183], ["N", 0.8498, 0.4793, 0.6372], ["Al", 0.9463, 0.539, 0.8792], ["Al", 0.673, 0.1007, 0.9392], ["N", 0.551, 0.4338, 0.4705], ["Al", 0.9641, 0.6522, 0.7544], ["N", 0.1022, 0.1079, 0.8188], ["N", 0.8602, 0.7462, 0.7826], ["N", 0.5628, 0.9976, 0.6537], ["N", 0.2572, 0.8479, 0.4731], ["N", 0.4228, 0.3554, 0.8404], ["Al", 0.3043, 0.6151, 0.6003], ["N", 0.7167, 0.0622, 0.8287], ["N", 0.6568, 0.5985, 0.8808], ["N", 0.6193, 0.6626, 0.7565], ["Al", 0.1122, 0.5094, 0.8082], ["N", 0.6509, 0.4407, 0.5771], ["Al", 0.879, 0.2804, 0.9171], ["Al", 0.306, 0.2267, 0.6742], ["Al", 0.9627, 0.7291, 0.8223], ["Al", 0.4122, 0.3246, 0.5403], ["Al", 0.5523, 0.6645, 0.8457], ["Al", 0.9371, 0.1512, 0.6651], ["N", 0.9603, 0.5162, 0.4626], ["N", 0.0227, 0.8658, 0.5887], ["Al", 0.6486, 0.67, 0.9265], ["Al", 0.8706, 0.3744, 0.8404], ["N", 0.3808, 0.4603, 0.5239], ["N", 0.2563, 0.2471, 0.7219], ["Al", 0.4915, 0.9514, 0.6078], ["N", 0.9647, 0.3287, 0.9593], ["N", 0.429, 0.6115, 0.7199], ["Al", 0.1291, 0.9649, 0.8412], ["Al", 0.3654, 0.8303, 0.821], ["N", 0.7095, 0.9799, 0.9667], ["N", 0.2362, 0.2612, 0.5546], ["N", 0.4438, 0.8372, 0.5194], ["N", 0.9219, 0.0203, 0.7677], ["Al", 0.9749, 0.0972, 0.5025], ["N", 0.2423, 0.5288, 0.8447], ["Al", 0.4683, 0.0908, 0.6835], ["N", 0.3086, 0.0689, 0.6757], ["N", 0.4737, 0.9428, 0.8063], ["N", 0.6477, 0.9933, 0.5261], ["N", 0.5334, 0.1544, 0.9509], ["Al", 0.697, 0.9195, 0.569], ["Al", 0.1239, 0.6434, 0.9309], ["Al", 0.5168, 0.4888, 0.9464], ["N", 0.983, 0.0672, 0.554], ["Al", 0.3755, 0.0488, 0.8239], ["N", 0.2645, 0.6742, 0.5463], ["Al", 0.5774, 0.3153, 0.6642], ["N", 0.4789, 0.0929, 0.7357], ["N", 0.3873, 0.5283, 0.9163], ["N", 0.7744, 0.1741, 0.912], ["Al", 0.2638, 0.3838, 0.7442], ["N", 0.1479, 0.3821, 0.7794], ["Al", 0.1299, 0.7599, 0.5618], ["Al", 0.314, 0.6244, 0.8807], ["N", 0.3859, 0.1088, 0.8716], ["N", 0.2016, 0.495, 0.5837], ["N", 0.0625, 0.6429, 0.7954], ["N", 0.0729, 0.5207, 0.9073], ["N", 0.7138, 0.3729, 0.8352], ["Al", 0.3007, 0.7942, 0.5208], ["Al", 0.1706, 0.0106, 0.6898], ["N", 0.0565, 0.8714, 0.8086], ["Al", 0.1502, 0.8432, 0.9176], ["N", 0.7836, 0.2195, 0.5524], ["N", 0.6407, 0.2815, 0.7072], ["Al", 0.0691, 0.6204, 0.4847], ["Al", 0.3223, 0.3984, 0.9438], ["Al", 0.3011, 0.1189, 0.5605], ["N", 0.0403, 0.7453, 0.5126], ["N", 0.1323, 0.8826, 0.6657], ["N", 0.2416, 0.7254, 0.9127], ["Al", 0.1086, 0.9822, 0.5712], ["N", 0.0057, 0.2599, 0.5007], ["N", 0.4675, 0.627, 0.5946], ["N", 0.5781, 0.3976, 0.9087], ["N", 0.7538, 0.7746, 0.9174], ["Al", 0.0911, 0.2733, 0.5436]]}, "definitions": "The barrier for holes is the channel's valence edge less the insulator's, and that for electrons is the insulator's conduction edge less the channel's. By our own rule, the glass's valence edge passes over one filled level for every 20 anions, which in oxides usually puts it 0.2 to 0.7 eV under the highest, and with nitrogen can put it further. Its conduction edge passes over up to as many empty levels that are spread over fewer than ten atoms.", "run_times": ["r²SCAN and HSE06 on the channel's crystal in our DFT code (8 atoms): 64 s on 16 vCPUs (AMD EPYC).", "melt, quench and vibrations of the glass with PET-MAD, 6 runs (142 atoms): 3,089 to 3,964 s each on 4 vCPUs (AMD EPYC).", "r²SCAN relaxation of the glass in our DFT code, 6 runs (142 atoms): 77 to 174 s each on 16 vCPUs (AMD EPYC, Intel Xeon).", "levels of the glass in our DFT code, once with HSE06 and twice with dielectric-dependent PBE0, 6 runs (142 atoms): 147 to 551 s each on 16 vCPUs (AMD EPYC, Intel Xeon).", "melt and quench of the insulator on the channel with PET-MAD, 10 runs (316 atoms): 843 to 2,237 s each on 16 vCPUs (AMD EPYC, Intel Xeon).", "r²SCAN relaxation of the stack in our DFT code, 10 runs (316 atoms): 329 to 749 s each on 16 vCPUs (AMD EPYC, Intel Xeon)."]}